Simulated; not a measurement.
{"formula": "Ni3Cu4Au2", "space_group": "C2/m", "property": "electric field gradients and quadrupole couplings", "method": {"name": "r²SCAN", "program": "our DFT code", "known_error": "These runs use our DFT code's usual PAW data, as the ground state did."}, "notes": ["The gradients are for atoms at rest. Vzz is the tensor's principal value of largest size. A coupling is the size of eQVzz/h, for the isotope's tabulated quadrupole moment Q (Stone, IAEA, INDC(NDS)-0833, 2021). A site's number counts its element's sites in the structure's order.", "Spin–orbit coupling is left out, which can move the gradients at and beside Au. In our tests it moved some heavy elements' by next to nothing, and Bi's in Bi₂Se₃ by over half.", "The gradients are those of the magnetic state, whose order, uneven filling of the orbitals or slight distortion can give a site a gradient or an asymmetry that the structure's symmetry forbids. Where it makes a site's atoms differ, the largest is given. An NQR line leaves out the hyperfine field of that order, which would split it."], "caution": "Some of these results are doubtful; see the notes after them.", "structure": {"cell": {"a": 8.198, "b": 3.669, "c": 7.848, "beta": 108.24}, "sites": [["Ni", "2a", 0, 0, 0], ["Ni", "4i", 0.3399, 0, 0.4499], ["Cu", "4i", 0.0035, 0, 0.3421], ["Cu", "4i", 0.335, 0, 0.1112], ["Au", "4i", 0.331, 0, 0.7758]], "relaxed_in": "r²SCAN", "starting_structure": "a calculated one from the Alexandria database"}, "values": {"sites": {"Ni1": {"Vzz_1e21_V_per_m2": 0.79, "asymmetry": 0.3, "isotope": "61Ni", "quadrupole_coupling_size_MHz": 3.09, "highest_NQR_line_MHz": 1.57}, "Ni2": {"Vzz_1e21_V_per_m2": -3.08, "asymmetry": 0.19, "isotope": "61Ni", "quadrupole_coupling_size_MHz": 12.1, "highest_NQR_line_MHz": 6.07}, "Cu1": {"Vzz_1e21_V_per_m2": -0.42, "asymmetry": 0.99, "isotope": "63Cu", "quadrupole_coupling_size_MHz": 2.23, "highest_NQR_line_MHz": 1.28}, "Cu2": {"Vzz_1e21_V_per_m2": -1.08, "asymmetry": 0.23, "isotope": "63Cu", "quadrupole_coupling_size_MHz": 5.77, "highest_NQR_line_MHz": 2.91}, "Au": {"Vzz_1e21_V_per_m2": -3.2, "asymmetry": 0.75, "Vzz_axis": "at 35° to its shortest bond (to Ni)", "isotope": "197Au", "quadrupole_coupling_size_MHz": 42.3, "highest_NQR_line_MHz": 23.1}}}, "ground_state": {"method": "r²SCAN", "program": "our DFT code", "energy_above_hull_meV_per_atom": 73, "magnetic_order": "ferromagnetic", "kind_of_order_is_decided_in_this_method": false}, "notes_on_the_results": {"notes": ["By Löwdin's projections in our DFT code, Au's d orbitals hold 9.71 electrons, and dxy + dx²−y² − (dxz + dyz)/2 − dz² is +0.01, with z along the axis of Vzz. These counts move charge from anions to cations, so they compare only between sites with like neighbours, and to about 0.03 electron. A positive imbalance makes Vzz more positive, but uneven p orbitals, which aren't counted, often outweigh it.", "The gradient at Au is less sure than the known error says. Those of linear gold(I) were 11 to 38% too small, and those of square-planar gold(III) up to 1.9 mm/s off, most of all where the measured one is near zero.", "The gradient at Ni1 and Ni2 is less sure than the known error says. In our repeats of gradients over 0.3 × 10²¹ V/m² that passed our other checks, our DFT code's and VASP's sizes differed by over a quarter at 17 of 48 sites of Ni, against 4% of the sites of most other elements.", "At Ni1, Ni2, Cu1 and Cu2, a coarser mesh of k-points may change the gradient by up to a quarter, or by 0.04 × 10²¹ V/m² where it is small.", "Where the asymmetry is near 1, Vzz's sign and axis say little.", "The remaining notes are on the crystal's structure and ground state.", "The magnetic order is undecided, since the lowest states are too close to rank with confidence. DFT often gives a metal weak moments that the real one lacks, so this one's may not be real."]}, "run_times": {"this_property": ["Our DFT code, r²SCAN single point with electric field gradients (9 atoms, 3,888 k-points, spin-polarised): 6.2 min on 16 vCPUs (Intel Xeon).", "Our DFT code, r²SCAN single point with electric field gradients on a coarser k-mesh as a check (9 atoms, 1,944 k-points, spin-polarised): 4.1 min on 16 vCPUs (Intel Xeon).", "Our DFT code, r²SCAN single point (9 atoms, 800 k-points, spin-polarised): 2.4 min on 16 vCPUs (Intel Xeon).", "Together these used 3.4 vCPU-hours."]}}